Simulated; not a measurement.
{"formula": "Na3Y2RhO6", "space_group": "C2/m", "property": "refractive index and optical absorption", "method": {"name": "r²SCAN by independent particles, moved to HSE06's gap, without excitons, local fields, phonons or spin–orbit coupling", "program": "dft", "known_error": "In our tests on 54 crystals with direct gaps over 1.2 eV, it missed the refractive index measured below the gap by 3% on average, while Abbe numbers were about a quarter too high, and absorption near the edge was often only half the measured."}, "notes": ["If this gap lies between the filled and the empty d levels of Rh, excitations within that shell can absorb light far below it.", "The onsets share the error of HSE06's gap. In our tests on 13 compounds of Ru, Rh or Os without moments, to which it gave under 2.3 eV, HSE06's gap was always wider than the measured one, by 0.35 eV on average.", "Coordinates of k are in the reciprocal axes of the conventional cell.", "The remaining notes are on the crystal's structure and ground state.", "In our tests on compounds of Rh, Ir, Pd, Pt or Au with oxygen or a halogen, the gap in r²SCAN was typically 30 to 50% narrower than HSE06's, which may itself be too wide."], "values": {"refractive_index_at_long_wavelengths": 1.95, "electronic_permittivity": 3.79, "refractive_index_at_589_nm": 1.99, "refractive_index_at_589_nm_by_polarisation": {"perpendicular to the ab plane": 1.9, "along a": 2.04, "along b": 2.04}, "birefringence_at_long_wavelengths": 0.128, "birefringence_at_589_nm": 0.145, "abbe_number": 26, "onset_of_direct_absorption_at_1_per_μm_eV": 3.88, "onset_above_band_gap_eV": 0.15, "onset_of_direct_absorption_at_10_per_μm_eV": 4.0, "direct_absorption_at_589_nm_per_μm": 0, "efficiency_of_an_ideal_solar_cell_0.5_μm_thick_by_direct_absorption_percent": 0.2}, "structure": {"cell": {"a": 5.646, "b": 9.775, "c": 5.8, "beta": 108.47}, "sites": [["Na", "2a", 0, 0, 0], ["Na", "4g", 0, 0.3446, 0], ["Y", "4h", 0, 0.1674, 0.5], ["Rh", "2d", 0, 0.5, 0.5], ["O", "4i", 0.2527, 0, 0.7123], ["O", "8j", 0.2288, 0.3423, 0.7162]], "relaxed_in": "r²SCAN", "starting_structure": "a calculated one from the Alexandria database"}, "ground_state": {"method": "r²SCAN", "program": "dft", "energy_above_hull_meV_per_atom": 49, "magnetic_order": "none"}, "notes_on_the_results": {"notes": ["Every transition is moved up by 1.52 eV, which makes the least direct gap 3.76 eV, as in HSE06. The band gap in HSE06 is 3.72 eV, and without phonons nothing is absorbed between the two.", "The transition across r²SCAN's least direct gap, at a point near k = (0.17, 1, 0.37), is forbidden or nearly so: its Kane energy 2|p|²/m is under 0.01 eV. The first transition at that point whose mean Kane energy is 1 eV or more lies 2.24 eV higher.", "The polarisations' onsets lie close together: their spread, from where one reaches 1 per μm to where all do, is 0.07 eV.", "Up to 11 eV, the mean ε₂, smoothed by 0.1 eV, has peaks of 1.5 at 4.1 eV, 5.8 at 6.1 eV and 4.1 at 7.4 eV."]}, "run_times": {"this_property": ["HSE06 single point with band energies (12 atoms, 63 k-points, bands at 11 k-points): 22 s on 16 vCPUs (Intel Xeon).", "r²SCAN single point with independent-particle optics (12 atoms, 5×5×5 k-mesh, 101 bands, k·p interpolation between the k-points): 81 s on 4 vCPUs (Intel Xeon).", "r²SCAN single point with independent-particle optics (12 atoms, 5×5×5 k-mesh, 1 k-point for the optics, 33 empty bands): 21 s on 4 vCPUs (Intel Xeon).", "Together these used 13 vCPU-minutes."]}}